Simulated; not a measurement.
{"formula": "Y4N3", "space_group": "Pm-3m", "property": "optical response and colour of a metal", "method": {"name": "r²SCAN", "program": "dft", "known_error": "In our tests on 21 metals, its reflectance near 633 nm missed the measured one by 4 percentage points in the median, but by 19 to 28 in copper, TiN and AuAl₂, and in an earlier test by 38 in VN."}, "notes": ["The spectrum is that of independent particles, without local fields or spin–orbit coupling. The free electrons' damping isn't calculated, but taken as 0.1 eV. The transitions between bands are smeared by 0.1 eV, and their lifetimes, which would smooth peaks and dips, are left out.", "A reflectance is a flat surface's at normal incidence, and the colour is that of its mirror reflection in daylight. They and ε are means over polarisations. The film is free-standing and has that mean ε, and the sunlight is AM1.5G. The sphere is far smaller than the wavelength, and a value for a range is a mean over photon energy.", "The lowest plasmon is taken as the first energy at which ε₁ rises through zero with an ε₂ under 2, or under 5 if that zero is sharp. The strongest peak of energy loss can lie far higher. Over 8 eV ε₁ often grazes zero, so the plasmon can be many eV wide, and another zero could have counted. Its energy hasn't been tested against measurement."], "caution": "The crystal's structure or ground state is in some doubt; see the notes after the results.", "values": {"unscreened_plasma_energy_of_free_electrons_eV": 3.27, "lowest_plasmon_eV": 12.75, "interband_onset_eV": null, "reflectance_percent": {"450 nm": 26, "550 nm": 24, "633 nm": 33, "650 nm": 33}, "permittivity_at_633_nm": {"ε1": 1.6, "ε2": 7.4}, "interband_ε2": {"0.5 eV": 18, "0.75 eV": 22, "1 eV": 16, "1.25 eV": 6.8, "1.5 eV": 6.5, "2 eV": 6.9, "3 eV": 5.3, "5 eV": 4.9}, "colour_CIELAB": {"L*": 58, "a*": 9, "b*": 1, "C*": 9}, "sunlight_absorbed_by_an_opaque_piece_percent": 61, "daylight_through_a_10_nm_film_percent": 58, "absorption_of_a_small_sphere_in_water_um2_per_um3": {"400 to 700 nm": 20, "700 to 1350 nm": 14}, "mean_interband_ε2_from_800_to_2500_nm": 14}, "structure": {"cell": {"a": 4.899}, "sites": [["Y", "1a", 0, 0, 0], ["Y", "3c", 0, 0.5, 0.5], ["N", "3d", 0.5, 0, 0]], "relaxed_in": "r²SCAN", "starting_structure": "a calculated one from the Alexandria database"}, "ground_state": {"method": "r²SCAN", "program": "dft", "energy_above_hull_meV_per_atom": 94, "magnetic_order": "none"}, "notes_on_the_results": {"notes": ["The mean ε₁ first rises through zero at 1.50 eV, but with an ε₂ of 6.8 that is too damped to count as a plasmon. The lowest zero that is sharp, or has little loss, is the plasmon at 12.75 eV.", "Up to 8 eV, the mean ε₂ of the transitions between bands has local peaks of 23 at 0.7 eV and 6.0 at 3.9 eV. It is already over 1 at 0.3 eV, the lowest energy that is looked at, so no onset is given. A clear window, in which it stays under 1 just above the plasmon, is looked for only where the plasmon lies under 5 eV.", "Between 0.5 and 5 eV, a small sphere of it in water absorbs with its most prominent peak at 2.12 eV, where its cross-section for each volume is 22 μm² per μm³ and ε is 1.5 + 5.8i. By 5 eV that cross-section has risen further, to 41. The sphere's plasmon needs ε₁ near −3.5 and a small ε₂.", "The remaining notes are on the crystal's structure and ground state.", "Another structure of this formula, one from Alexandria in space group I4/mmm, lies 25 meV per atom below the crystal."]}, "run_times": {"this_property": ["r²SCAN single point with independent-particle optics (7 atoms, 500 k-points, 88 bands, k·p interpolation between the k-points): 22 s on 4 vCPUs (AMD EPYC)."]}}